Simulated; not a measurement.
{"formula": "Ba3ScP3", "space_group": "P2_1/c", "property": "relaxed structure and formation energy", "method": {"name": "r²SCAN+rVV10", "program": "dft", "known_error": "On compounds with a large volume per atom in our tests, it missed measured formation enthalpies by 0.06 eV per atom and volumes by 1.7% on average. Its competing phases and elements may have used any of our builds. Put on one zero, their energies agreed within 0.13 meV per atom in nine of ten, but about one magnetic run in fifty ended in another state."}, "notes": ["A learned potential took the relaxation's first steps, and DFT finished it. No distortion of lower symmetry was looked for, except any that an order of spins or orbitals brings, so the crystal may be unstable against one.", "The hull is built from a list of measured and predicted phases of these elements, in the same method. Most of those were relaxed by a learned potential and then loosely by DFT, which in a few left the potential's cell as it was.", "In our tests the cohesive energies of 22 transition metals missed by 0.4 eV per atom on average, and a compound carries its elements' errors in proportion.", "A label such as Ba1 counts that element's sites, in the structure's order.", "The gap in r²SCAN+rVV10 is typically 20 to 30% too narrow, by our tests."], "values": {"formation_energy_eV_per_atom": -1.387, "energy_above_hull_meV_per_atom": 5, "cohesive_energy_eV_per_atom": 4.46, "band_gap_eV": 1.53, "gap_is_direct": false, "least_direct_gap_eV": 1.63, "density_g_per_cm3": 3.99, "volume_Å3_per_atom": 32.71, "magnetic_order": "none", "dimensions_of_bonding": 3, "is_polar": false, "nearest_neighbours_Å": {"Sc–P": 2.54, "Ba–P": 3.08}, "neighbours": {"Ba1": "5 P at 3.18 to 3.49 Å [distorted BaP₅ square pyramid; 1 more P at 3.98 Å]", "Ba2": "5 P at 3.08 to 3.58 Å and 1 Sc at 3.55 Å", "Ba3": "6 P at 3.29 to 3.74 Å [BaP₆ octahedron, uneven bonds, angles 72 to 98°]", "Sc": "4 P (2 at 2.54, 1 at 2.57 and 1 at 2.59 Å) [ScP₄ tetrahedron, angles 96 to 118°]", "P1": "2 Sc at 2.57 and 2.59 Å (84° apart) and 4 Ba at 3.18 to 3.49 Å", "P2 and P3": "1 Sc at 2.54 Å and 6 Ba at 3.08 to 3.74 Å"}, "shortest_distances_of_other_pairs_Å": {"Sc–Sc": 3.46, "Ba–Ba": 3.92}, "lowest_mixture_of_other_formulas": [{"formula": "Ba3P2", "space_group": "I-42d", "share_of_atoms": 0.714, "formation_energy_eV_per_atom": -1.259, "structure_is_from": "the Materials Project"}, {"formula": "ScP", "space_group": "Fm-3m", "share_of_atoms": 0.286, "formation_energy_eV_per_atom": -1.709, "structure_is_from": "the Materials Project"}], "energy_above_that_mixture_meV_per_atom": 1}, "structure": {"cell": {"a": 9.136, "b": 7.93, "c": 12.71, "beta": 95.85}, "sites": [["Ba", "4e", 0.0782, 0.1589, 0.1318], ["Ba", "4e", 0.3235, 0.7264, 0.7903], ["Ba", "4e", 0.3957, 0.2296, 0.9228], ["Sc", "4e", 0.1653, 0.5869, 0.0518], ["P", "4e", 0.0872, 0.0567, 0.3741], ["P", "4e", 0.2574, 0.6181, 0.5161], ["P", "4e", 0.3654, 0.0769, 0.6613]], "relaxed_in": "r²SCAN+rVV10", "before_relaxation": {"source": "a calculated one from the Alexandria database", "space_group": "P2_1/c", "cell": {"a": 9.205, "b": 8.015, "c": 12.799, "beta": 95.37}, "sites": [["Ba", "4e", 0.0762, 0.1584, 0.1341], ["Ba", "4e", 0.33, 0.7256, 0.7929], ["Ba", "4e", 0.3927, 0.2286, 0.9254], ["Sc", "4e", 0.1632, 0.5886, 0.0536], ["P", "4e", 0.0909, 0.0511, 0.3754], ["P", "4e", 0.2576, 0.6182, 0.5187], ["P", "4e", 0.3597, 0.0765, 0.6628]]}}, "notes_on_the_results": {"notes": ["Through its 5 P, Ba1 shares edges with 5 Ba and 2 Sc, and corners with 11 Ba (Ba–P–Ba 104 to 155°) and 3 Sc. Through its 5 P, Ba2 shares a face with 1 Ba, edges with 5 Ba and 2 Sc, and corners with 10 Ba (Ba–P–Ba 112 to 148°) and 2 Sc. Through its 6 P, Ba3 shares a face with 1 Ba, edges with 7 Ba and 2 Sc, and corners with 11 Ba (Ba–P–Ba 104 to 155°) and 3 Sc. Through its 4 P, Sc shares edges with 6 Ba and 1 Sc, and corners with 8 Ba.", "The formation energy is relative to bcc Ba, hcp Sc (ferromagnetic in r²SCAN+rVV10, unlike the real metal; the moments lower that metal by about 40 meV per Sc atom) and black P (measured enthalpies usually start from red P or else from white P, which lies higher).", "The crystal lies 5 meV per atom above another structure of this formula, one built by analogy with a form of Ba₃InAs₃, in space group Pnma. That structure has a formation energy of −1.392 eV per atom and 31.5 Å³ per atom, and is listed with 28 atoms in its primitive cell. On its own mesh of k-points, that structure's gap is 1.3 eV in r²SCAN+rVV10.", "No moments survive from a start with parallel spins.", "The band gap is indirect, from the zone-boundary point k = (0.5, 0.5, 0) to the zone-boundary point k = (0, 0.5, 0). The least direct gap lies at a point near k = (0.33, 0.45, 0.08). Here k is in the reciprocal axes of the conventional cell."]}, "run_times": {"relaxation_and_ground_state": ["The learned potential PET-MAD, first guess at the structure, which DFT may not use (28 atoms): 16 s on 4 vCPUs (AMD EPYC).", "r²SCAN+rVV10 single point, 2 runs (28 atoms): 12 s (48 k-points) and 16 s (12 k-points, spin-polarised) on 16 vCPUs (AMD EPYC).", "r²SCAN+rVV10 relaxation (28 atoms, 12 k-points, 5 steps): 20 s on 16 vCPUs (AMD EPYC).", "r²SCAN+rVV10 single point with band energies, 4 runs (28 atoms, 12 k-points): from 23 s (bands at 33 k-points) to 42 s (bands at 38 k-points) on 16 vCPUs (AMD EPYC), summing to 2.0 min.", "Together these used 46 vCPU-minutes."]}}